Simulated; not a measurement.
{"formula": "La4ZrN5", "space_group": "I4", "property": "relaxed structure and formation energy", "method": {"name": "r²SCAN", "program": "dft", "known_error": "On compounds other than oxides and halides in our tests, it missed measured formation enthalpies by 0.06 eV per atom and volumes by 1.6% on average. Its competing phases and elements may have used any of our builds. Put on one zero, their energies agreed within 0.13 meV per atom in nine of ten, but about one magnetic run in fifty ended in another state."}, "notes": ["A learned potential took the relaxation's first steps, and DFT finished it. No distortion of lower symmetry was looked for, except any that an order of spins or orbitals brings, so the crystal may be unstable against one.", "The hull is built from a list of measured and predicted phases of these elements, in the same method. Most of those were relaxed by a learned potential and then loosely by DFT, which in a few left the potential's cell as it was.", "In our tests the cohesive energies of 22 transition metals missed by 0.4 eV per atom on average, and a compound carries its elements' errors in proportion.", "The states at the Fermi level are averaged over about 0.1 eV.", "A label such as N1 counts that element's sites, in the structure's order.", "The formation energy is relative to double hcp La, ω-Zr (lower in r²SCAN than its usual form) and N₂ molecules.", "Our list of phases has no other structure of this formula, so none was compared."], "structure": {"cell": {"a": 8.08, "c": 5.281}, "sites": [["La", "8c", 0.1062, 0.2998, 0], ["Zr", "2a", 0, 0, 0.4601], ["N", "2a", 0, 0, 0.0699], ["N", "8c", 0.0907, 0.2699, 0.5005]], "relaxed_in": "r²SCAN", "before_relaxation": {"source": "a calculated one from the Alexandria database", "space_group": "I4", "cell": {"a": 8.096, "c": 5.282}, "sites": [["La", "8c", 0.1059, 0.2995, 0], ["Zr", "2a", 0, 0, 0.4613], ["N", "2a", 0, 0, 0.0649], ["N", "8c", 0.0917, 0.2714, 0.4993]]}}, "values": {"formation_energy_eV_per_atom": -1.603, "energy_above_hull_meV_per_atom": 19, "cohesive_energy_eV_per_atom": 6.14, "band_gap_eV": 0.0, "states_at_fermi_level_per_eV_per_atom": 0.21, "unenhanced_sommerfeld_coefficient_mJ_per_K2_per_mol_of_atoms": 0.49, "density_g_per_cm3": 6.91, "volume_Å3_per_atom": 17.24, "magnetic_order": "none", "dimensions_of_bonding": 3, "is_polar": true, "nearest_neighbours_Å": {"Zr–N": 2.06, "La–N": 2.51}, "neighbours": {"La": "6 N at 2.51 to 2.86 Å, 3 Zr (1 at 3.54, 1 at 3.58 and 1 at 3.84 Å) and 9 La at 3.61 to 3.70 Å [LaN₆ octahedron, uneven bonds, angles 76 to 96°]", "Zr": "5 N (1 at 2.06 and 4 at 2.31 Å) and 12 La (4 at 3.54, 4 at 3.58 and 4 at 3.84 Å)", "N1": "1 Zr at 2.06 Å and 4 La at 2.60 Å", "N2": "1 Zr at 2.31 Å and 5 La at 2.51 to 2.86 Å"}, "lowest_mixture_of_other_formulas": [{"formula": "LaN", "space_group": "I4mm", "share_of_atoms": 0.6, "formation_energy_eV_per_atom": -1.531, "structure_is_from": "our own calculations"}, {"formula": "LaZrN2", "space_group": "R-3m", "share_of_atoms": 0.4, "formation_energy_eV_per_atom": -1.759, "structure_is_from": "Alexandria"}], "energy_above_that_mixture_meV_per_atom": 19}, "notes_on_the_results": {"notes": ["Through its 6 N, La shares edges with 9 La and 2 Zr, and corners with 5 La (La–N–La 164 to 170°) and 2 Zr. Through its 5 N, Zr shares edges with 8 La, and corners with 8 La.", "The LaN in the mixture lies 12 meV per atom below a measured form, which is in space group Fm-3m (COD 1537959).", "The relaxed crystal is itself among the listed phases, one from Alexandria.", "No lower state came from starting with parallel spins."]}, "run_times": {"relaxation_and_ground_state": ["The learned potential PET-MAD, first guess at the structure, which DFT may not use (10 atoms): 12 s on 4 vCPUs (Intel Xeon).", "r²SCAN single point, 5 runs (10 atoms): from 8 s (180 k-points, light settings) to 29 s (500 k-points) on 4 vCPUs (AMD EPYC), summing to 88 s.", "r²SCAN relaxation (10 atoms, 256 k-points, 6 steps): 12 s on 16 vCPUs (AMD EPYC).", "r²SCAN single point with band energies (10 atoms, 256 k-points, bands at 191 k-points): 17 s on 16 vCPUs (AMD EPYC).", "Together these used 14 vCPU-minutes."]}}